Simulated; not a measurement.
{"formula": "CaZr4N6", "space_group": "Cmcm", "property": "band gap", "method": {"name": "HSE06, without phonons or spin–orbit coupling, but for the values that name the coupling", "program": "dft", "known_error": "In our tests on 150 semiconductors to which it gave 1 to 4 eV, HSE06 missed the measured gap by 0.3 eV on average, and was up to about 1 eV too narrow in ionic ones."}, "notes": ["HSE06's band edges were sought on its k-mesh, at points where the ground state's bands lie at or near their edges, and where its own levels pointed to a narrower gap. So a place that symmetry doesn't fix is usually taken from those bands, and is only rough.", "Coordinates of k are in the reciprocal axes of the conventional cell."], "structure": {"cell": {"a": 3.218, "b": 10.722, "c": 16.601}, "sites": [["Ca", "4c", 0, 0.154, 0.25], ["Zr", "8f", 0, 0.1022, 0.6411], ["Zr", "8f", 0, 0.3679, 0.5486], ["N", "4a", 0, 0, 0], ["N", "4c", 0, 0.8141, 0.25], ["N", "8f", 0, 0.2657, 0.0795], ["N", "8f", 0, 0.4726, 0.6546]], "relaxed_in": "r²SCAN", "starting_structure": "a calculated one from the Alexandria database"}, "values": {"band_gap_eV": 1.52, "gap_type": "indirect", "valence_top_at": "near k = (0.17, 0, 0.01)", "conduction_bottom_at": "zone-boundary point k = (0, 1, 0)", "least_direct_gap_eV": 1.56, "least_direct_gap_at": "zone-boundary point k = (0, 1, 0)", "band_gap_with_spin_orbit_eV": 1.52}, "ground_state": {"method": "r²SCAN", "program": "dft", "energy_above_hull_meV_per_atom": 0, "band_gap_eV": 1.02, "magnetic_order": "none"}, "notes_on_the_results": {"notes": ["Spin–orbit coupling doesn't change the gap in r²SCAN on this structure, and so is taken not to change HSE06's."]}, "run_times": {"this_property": ["HSE06 single point with band energies (22 atoms, 54 k-points, bands at 4 k-points): 58 s on 16 vCPUs (AMD EPYC).", "r²SCAN+SOC single point with band energies (22 atoms, 40 k-points, with a search for the band edges over many further k-points): 28 s on 16 vCPUs (AMD EPYC).", "Together these used 23 vCPU-minutes.", "Of these, the runs added for a study of the band edges with spin–orbit coupling (methods run: r²SCAN+SOC) used 7.5 vCPU-minutes.", "A calculation may also rest on runs that weren't added for it."]}}